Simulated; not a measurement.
{"fragment": "MoO(HCl)(NH)Cl", "formula": "MoH2NOCl2", "face": "β-Mo₂N(001)", "about": "Part of a network of reactions for the thermal atomic layer deposition of Mo2N on itself. The slab was cut from the crystal at rev-vdW-DF2's lattice (a = 4.244, c = 7.987 Å), and is 10.3 Å thick, with its lowest 67% of atoms held and Mo and N outermost. In rev-vdW-DF2 it had the lowest surface energy of 12 endings with the film's own formula, of 8 low-index faces that aren't polar, each in its smallest cell. In rev-vdW-DF2's tests of this slab with Cl, CO and an adatom, a finer k-mesh than the energies' moved an energy of adsorption by up to 0.03 eV (1.3%), a wider cell (where the site was the same) by 0.01 eV (0.4%), and more held layers by 0.01 eV (0.6%), where the percentages are of those energies' mean size. In rev-vdW-DF2 3.5% of the bulk crystal's phonon modes are imaginary, down to 125i cm⁻¹, so it may distort, though this slab didn't. By that functional's static energies this ending would take up more N wherever the film is stable, so a lone fragment here binds to a face that would probably be partly covered. Vibrations are taken on a rigid slab, so by the reduced mass the stretch of a bond to one of its N, other than H's, can be a quarter or more too low. The film is taken to be this form of the crystal, though it may grow in another, or be amorphous.", "method": "Plane-wave PAW DFT. rev-vdW-DF2 made the structures and vibrations, from starts that learned potentials proposed, and r²SCAN+rVV10, optB88-vdW and RPBE are single points on those structures. optB88-vdW is close kin to rev-vdW-DF2, so their agreement shows little, and RPBE has no dispersion, so it binds large fragments too weakly. A star marks what is adsorbed. Each fragment is alone in its cell on a clean face, where a film that grows is crowded and rough. Energies are electronic, with no zero-point energy unless they say so. The slab is Mo72N36, with its lowest 72 atoms held, in a cell of 1.08 nm² by 27.5 Å, with a dipole correction. Its k-mesh is 2×2 shifted for structures and 3×3 shifted for energies, which are extrapolated from a Gaussian smearing of 0.2 eV. Each energy had a search for lower electronic states. rev-vdW-DF2's also tested for a magnet, and the other methods have spin only where it found one. Free molecules and solids were relaxed in rev-vdW-DF2 too, in cells and meshes of their own, and each method has one cutoff for them and the slab. Atoms count as bonded within 1.22 times the sum of their covalent radii plus 0.1 Å, and hollows of different stacking aren't told apart. Wavenumbers are with the slab held still, so by the reduced mass the stretch of a bond to one of its atoms is too low, by up to about half where that atom is much the lighter.", "search": "The learned potential PET-MAD relaxed 112 starts, which were made by docking it at random sites. It then tried 96 changes to the lowest. Another learned potential relaxed 144 more starts. DFT relaxed 5 of the proposed structures.", "known_errors": ["Against 9 binding energies of H, O and small molecules on Ru, Rh and Ir, derived from measurements, the mean absolute error was 0.33 eV (29% of the mean size) in rev-vdW-DF2, 0.49 (43%) in r²SCAN+rVV10, 0.33 (29%) in optB88-vdW and 0.29 (25%) in RPBE. In rev-vdW-DF2, all of them were too strong. RPBE's error is mostly that of NH₃ and two alkanes, which it binds too weakly or not at all. In rev-vdW-DF2, 7 differences between them of over 0.2 eV (0.61 on average) were 25% off, and 100% had the right sign. So rev-vdW-DF2 missed our pass mark (0.2 eV and 25%, with differences under 50% off and 85% right in sign). Trends between faces are barely tested. No measured case had a halogen, a precursor or a large ligand, or was on Mo or a compound.", "In all 26 whole reactions that were checked against tabulated enthalpies (of metal halides, carbonyls and RuO₄), all four methods put the way from the gaseous precursor to the film too far uphill, by a mean 1.6 to 1.9 eV a molecule (47% to 57% of the mean size). Their spread doesn't show this error, and how it's shared among the steps is unknown.", "A random 75 early fragments were searched again, about three times as hard and from another seed. In rev-vdW-DF2 that found a state over 0.1 eV lower (3% of a mean formation energy) in 6 of them, by at most 0.8 eV. The larger ones among them had had about 50 to 65 starts on PET-MAD, where later ones have 112."], "first_starts_that_became_something_else_on_PET-MAD": {"MoO(NH)Cl2* + H*": 42, "MoO(NH)Cl* + Cl* + H*": 32, "MoO(NH)Cl* + HCl*": 13, "MoO(NH2)Cl2*": 3, "others": 9}, "formation_energy_eV": {"reaction": "Mo(solid) + 2 HCl(g) + NH3(g) + H2O(g) → MoO(HCl)(NH)Cl* + 2.5 H2(g)", "rev-vdW-DF2": -3.35, "r²SCAN+rVV10": -3.59, "optB88-vdW": -3.63, "RPBE": -1.58, "range": "2.05 eV, 67% of their mean size (0.28 eV without RPBE)", "signs": "agree"}, "in_rev-vdW-DF2": {"bonded": "Mo to 4 Mo; Cl to 1 Mo (×2); N to 1 Mo; O to 1 Mo", "bonds_to_the_slab_Å": {"Mo1–Mo(s)": [2.73, 2.74, 2.94, 3.12], "Cl2–Mo(s)": [2.76], "Cl4–Mo(s)": [2.57], "N5–Mo(s)": [2.02], "O7–Mo(s)": [2.02]}, "own_bonds_Å": {"Mo1–Cl2": 2.84, "Cl2–H3": 1.36, "Mo1–Cl4": 2.53, "Mo1–N5": 1.86, "N5–H6": 1.03, "Mo1–O7": 1.84}, "bader_charge_e": -1.09, "bader_charges_e": {"Mo1": 1.28, "Cl2": -0.39, "H3": 0.36, "Cl4": -0.6, "N5": -1.13, "H6": 0.37, "O7": -0.98}, "work_function_eV": {"clean": 4.15, "with_it": 3.89}, "d_band_centre_of_the_bonded_atoms_when_clean_eV": -0.3, "largest_move_of_a_slab_atom_Å": 0.14, "wavenumbers_cm-1": "75 82 96 109 112 155 170 202 220 259 292 395 422 451 499 605 687 717 763 2021 3359", "poses_and_their_eV_above_it_on_the_structures_mesh": [["Mo to 4 Mo; Cl to 1 Mo (×2); N to 1 Mo; O to 1 Mo", 0.0], ["Mo to 4 Mo; Cl to 1 Mo (×2); N to 1 Mo; O to 1 Mo", 0.05]], "structure_Å": "Mo1 0.00 0.00 1.77; Cl2 1.77 2.11 2.45; H3 0.49 2.55 2.56; Cl4 -1.43 2.01 2.36; N5 -1.40 -1.24 1.77; H6 -1.58 -1.98 2.45; O7 1.50 -1.06 1.87; Mo(s) 1.59 1.75 -0.27; Mo(s) -1.40 -1.22 -0.25; Mo(s) -1.33 1.74 -0.20; Mo(s) 1.57 -1.16 -0.15"}, "doubts": ["Some of these results are doubtful; see the notes after them."], "notes_on_the_results": {"doubts": ["In DFT 3 of its 5 starts didn't stay whole, and the lowest of those became MoO(NH)Cl2* + H*, so this minimum may be a high and short-lived one, whose energy is no guide to how strongly the face binds it."]}, "run_times": ["a search for a fragment's poses with the learned potential PET-MAD (115 atoms): 1,759 s on 16 vCPUs (Intel Xeon).", "relaxations with a learned potential, and not DFT (115 atoms): 36 s on one shared H100.", "rev-vdW-DF2 relaxation of a slab, 6 runs (108 to 115 atoms): 56 to 666 s each on 16 vCPUs (AMD EPYC, Intel Xeon).", "rev-vdW-DF2 single point on a slab, with a search for lower electronic states, 3 runs (108 to 115 atoms): 31 to 1,487 s each on 16 vCPUs (AMD EPYC, Intel Xeon).", "r²SCAN+rVV10 single point on a slab, with a search for lower electronic states, 2 runs (108 to 115 atoms): 227 to 692 s each on 16 vCPUs (AMD EPYC, Intel Xeon).", "optB88-vdW single point on a slab, with a search for lower electronic states, 2 runs (108 to 115 atoms): 77 to 95 s each on 16 vCPUs (Intel Xeon).", "RPBE single point on a slab, with a search for lower electronic states, 2 runs (108 to 115 atoms): 83 to 122 s each on 16 vCPUs (Intel Xeon).", "rev-vdW-DF2 force constants of an adsorbate by finite differences in the DFT code, 2 runs (115 atoms): 286 to 490 s each on 16 vCPUs (AMD EPYC)."]}